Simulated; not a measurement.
{"material": "amorphous Ti₀.₈Zr₀.₂O₁.₂₂N₀.₅₂ on 4H-SiC", "family": "amorphous insulators on GaN and silicon carbide", "design": {"channel": "4H-SiC", "host": "Ti", "guest": "Zr", "share": 0.2, "nitrogen": 0.3}, "what": "one periodic stack of amorphous Ti₀.₈Zr₀.₂O₁.₂₂N₀.₅₂ and 4H-SiC(0001), with two interfaces", "formula": "Ti29Zr7C120H24N22O51Si120", "method": "Quenched from the melt with the learned potential PET-MAD, and partly relaxed in r²SCAN with the channel's inner planes held. The barriers use this stack's line-up, HSE06 edges for the channel, and dielectric-dependent PBE0 edges for the vibrating glass. The channel is two mirrored halves, whose backs are capped with hydrogen and face each other across a gap.", "check_against_measurements": {"summary": "Barriers for holes were compared with 18 photoemission values from three groups, mostly of simple oxides on GaN. A change of insulator within one group's values was 0.63 eV off, against 1.03 eV for predicting no change, but among the metal oxides alone it was hardly better than predicting no change. Barriers for electrons failed the same check (1.6 eV off, no better than no change), and oxynitrides, the interface's own dipole and the other properties are unchecked.", "properties": {"barrier for holes": {"bar": "missed, with an error in a change of 0.63 eV, where 0.5 was allowed and predicting no change gives 1.03", "least_change_taken_as_resolved": "0.65 eV"}}, "failed": {"barrier for electrons": "an error in a change of 1.63 eV, against a bar of 0.50 and 1.60 for predicting no change"}}, "known_limit": "Against 12 measured cases on GaN and SiC, ten of this method's conduction edges were within about 0.8 eV, as often high as low. MgO's was about 3 eV too low, and that of an oxide of Al and Ti 1.5 eV too high. So a change in the barrier for electrons between insulators was no better than predicting none.", "caveats": ["By our own rule, a cell is partly crystallised if its cations' strongest Bragg peak is over half a perfect crystal's. Glassy ones have 0.15 to 0.4 of it, and some lie between.", "The hybrid's gaps of these glasses can miss those of real films by about 2 eV either way. Silica's is 9.9 eV against a measured 8.9 (Afanas'ev and Stesmans, 2000), and MgO's barriers on GaN are 2.3 eV for holes and 0.1 for electrons, against a measured 1.2 and 2.8 (Supardan and colleagues, 2019)."], "quench_ps": 13.8, "partly_crystallised": false, "strongest_bragg_peak_of_the_cations": 0.325, "barriers_ev": {"electrons": -0.544, "holes": 0.67}, "r2scan_gap_at_one_k_point_ev": 1.947, "largest_force_left_ev_angstrom": 0.132, "structure_from_learned_potential": {"lattice_angstrom": [[9.228, 5.328, 0.0], [-9.228, 5.328, 0.0], [0.0, 0.0, 42.973]], "sites_fractional": [["Si", 0.9953, 0.5003, 0.637], ["Si", 0.1651, 0.8377, 0.6368], ["Si", 0.0009, 0.0072, 0.6388], ["Si", 0.166, 0.3363, 0.6395], ["Si", 0.3327, 0.6697, 0.6375], ["Si", 0.3308, 0.1681, 0.6373], ["Si", 0.497, 0.4999, 0.6387], ["Si", 0.6666, 0.8369, 0.6374], ["Si", 0.4983, 0.0028, 0.6364], ["Si", 0.6652, 0.3367, 0.6375], ["Si", 0.8307, 0.6703, 0.6384], ["Si", 0.8307, 0.1705, 0.6377], ["C", 0.1642, 0.6685, 0.6232], ["C", 0.3313, 0.0022, 0.6225], ["C", 0.1662, 0.171, 0.623], ["C", 0.3323, 0.5019, 0.624], ["C", 0.4993, 0.8349, 0.6228], ["C", 0.4977, 0.3348, 0.6233], ["C", 0.6634, 0.6675, 0.6236], ["C", 0.8331, 0.0037, 0.6232], ["C", 0.6653, 0.1702, 0.6225], ["C", 0.8319, 0.5043, 0.6229], ["C", 0.9978, 0.8372, 0.6237], ["C", 0.9997, 0.3358, 0.6234], ["Si", 0.1661, 0.6668, 0.5792], ["Si", 0.3329, 0.0005, 0.5788], ["Si", 0.1663, 0.1675, 0.5794], ["Si", 0.3331, 0.4999, 0.5796], ["Si", 0.5, 0.8333, 0.579], ["Si", 0.4995, 0.3336, 0.5793], ["Si", 0.6658, 0.6665, 0.5794], ["Si", 0.8335, 0.0008, 0.5794], ["Si", 0.6666, 0.1674, 0.579], ["Si", 0.8332, 0.5009, 0.5791], ["Si", 0.9994, 0.834, 0.5795], ["Si", 0.0001, 0.3336, 0.5794], ["C", 0.1667, 0.5, 0.5646], ["C", 0.3333, 0.8333, 0.5646], ["C", 0.1667, 1.0, 0.5646], ["C", 0.3333, 0.3333, 0.5646], ["C", 0.5, 0.6667, 0.5646], ["C", 0.5, 0.1667, 0.5646], ["C", 0.6667, 0.5, 0.5646], ["C", 0.8333, 0.8333, 0.5646], ["C", 0.6667, 1.0, 0.5646], ["C", 0.8333, 0.3333, 0.5646], ["C", 0.0, 0.6667, 0.5646], ["C", 0.0, 0.1667, 0.5646], ["Si", 0.1667, 0.5, 0.5205], ["Si", 0.3333, 0.8333, 0.5205], ["Si", 0.1667, 1.0, 0.5205], ["Si", 0.3333, 0.3333, 0.5205], ["Si", 0.5, 0.6667, 0.5205], ["Si", 0.5, 0.1667, 0.5205], ["Si", 0.6667, 0.5, 0.5205], ["Si", 0.8333, 0.8333, 0.5205], ["Si", 0.6667, 1.0, 0.5205], ["Si", 0.8333, 0.3333, 0.5205], ["Si", 0.0, 0.6667, 0.5205], ["Si", 0.0, 0.1667, 0.5205], ["C", 0.1667, 0.6667, 0.5059], ["C", 0.3333, 0.0, 0.5059], ["C", 0.1667, 0.1667, 0.5059], ["C", 0.3333, 0.5, 0.5059], ["C", 0.5, 0.8333, 0.5059], ["C", 0.5, 0.3333, 0.5059], ["C", 0.6667, 0.6667, 0.5059], ["C", 0.8333, 0.0, 0.5059], ["C", 0.6667, 0.1667, 0.5059], ["C", 0.8333, 0.5, 0.5059], ["C", 0.0, 0.8333, 0.5059], ["C", 0.0, 0.3333, 0.5059], ["Si", 0.1667, 0.6667, 0.4619], ["Si", 0.3333, 0.0, 0.4619], ["Si", 0.1667, 0.1667, 0.4619], ["Si", 0.3333, 0.5, 0.4619], ["Si", 0.5, 0.8333, 0.4619], ["Si", 0.5, 0.3333, 0.4619], ["Si", 0.6667, 0.6667, 0.4619], ["Si", 0.8333, 0.0, 0.4619], ["Si", 0.6667, 0.1667, 0.4619], ["Si", 0.8333, 0.5, 0.4619], ["Si", 0.0, 0.8333, 0.4619], ["Si", 0.0, 0.3333, 0.4619], ["C", 1.0, 0.5, 0.4474], ["C", 0.1667, 0.8333, 0.4474], ["C", 0.0, 0.0, 0.4474], ["C", 0.1667, 0.3333, 0.4474], ["C", 0.3333, 0.6667, 0.4474], ["C", 0.3333, 0.1667, 0.4474], ["C", 0.5, 0.5, 0.4474], ["C", 0.6667, 0.8333, 0.4474], ["C", 0.5, 1.0, 0.4474], ["C", 0.6667, 0.3333, 0.4474], ["C", 0.8333, 0.6667, 0.4474], ["C", 0.8333, 0.1667, 0.4474], ["Si", 1.0, 0.5, 0.4033], ["Si", 0.1667, 0.8333, 0.4033], ["Si", 0.0, 0.0, 0.4033], ["Si", 0.1667, 0.3333, 0.4033], ["Si", 0.3333, 0.6667, 0.4033], ["Si", 0.3333, 0.1667, 0.4033], ["Si", 0.5, 0.5, 0.4033], ["Si", 0.6667, 0.8333, 0.4033], ["Si", 0.5, 1.0, 0.4033], ["Si", 0.6667, 0.3333, 0.4033], ["Si", 0.8333, 0.6667, 0.4033], ["Si", 0.8333, 0.1667, 0.4033], ["C", 0.1667, 0.6667, 0.3887], ["C", 0.3333, 0.0, 0.3887], ["C", 0.1667, 0.1667, 0.3887], ["C", 0.3333, 0.5, 0.3887], ["C", 0.5, 0.8333, 0.3887], ["C", 0.5, 0.3333, 0.3887], ["C", 0.6667, 0.6667, 0.3887], ["C", 0.8333, 0.0, 0.3887], ["C", 0.6667, 0.1667, 0.3887], ["C", 0.8333, 0.5, 0.3887], ["C", 0.0, 0.8333, 0.3887], ["C", 0.0, 0.3333, 0.3887], ["H", 0.1667, 0.6667, 0.3638], ["H", 0.3333, 0.0, 0.3638], ["H", 0.1667, 0.1667, 0.3638], ["H", 0.3333, 0.5, 0.3638], ["H", 0.5, 0.8333, 0.3638], ["H", 0.5, 0.3333, 0.3638], ["H", 0.6667, 0.6667, 0.3638], ["H", 0.8333, 0.0, 0.3638], ["H", 0.6667, 0.1667, 0.3638], ["H", 0.8333, 0.5, 0.3638], ["H", 0.0, 0.8333, 0.3638], ["H", 0.0, 0.3333, 0.3638], ["Si", 0.9999, 0.5005, 0.0076], ["Si", 0.1658, 0.8382, 0.9983], ["Si", 0.9991, 0.9987, 0.9983], ["Si", 0.1681, 0.3335, 0.9985], ["Si", 0.3332, 0.6644, 0.0007], ["Si", 0.3362, 0.1689, 0.9994], ["Si", 0.4988, 0.5003, 0.0001], ["Si", 0.6666, 0.8323, 1.0], ["Si", 0.504, 0.0024, 0.9996], ["Si", 0.6639, 0.3302, 0.9994], ["Si", 0.8328, 0.6703, 0.9988], ["Si", 0.8314, 0.1635, 0.9982], ["C", 0.1664, 0.6694, 0.0143], ["C", 0.3347, 0.0011, 0.0141], ["C", 0.1662, 0.1662, 0.0134], ["C", 0.331, 0.498, 0.0149], ["C", 0.5, 0.8327, 0.0145], ["C", 0.5006, 0.3342, 0.0147], ["C", 0.6664, 0.6662, 0.0145], ["C", 0.8339, 0.9997, 0.0142], ["C", 0.6692, 0.1679, 0.0146], ["C", 0.8321, 0.5009, 0.0131], ["C", 0.9995, 0.8338, 0.0141], ["C", 0.9999, 0.3322, 0.0134], ["Si", 0.1672, 0.6681, 0.0592], ["Si", 0.3335, 0.0005, 0.0581], ["Si", 0.1667, 0.1663, 0.0579], ["Si", 0.3331, 0.4993, 0.0586], ["Si", 0.5006, 0.8334, 0.0584], ["Si", 0.4996, 0.3329, 0.0585], ["Si", 0.6668, 0.6671, 0.0584], ["Si", 0.8333, 0.9997, 0.0582], ["Si", 0.6667, 0.1663, 0.0583], ["Si", 0.8323, 0.5003, 0.0589], ["Si", 1.0, 0.8343, 0.0581], ["Si", 0.0, 0.3322, 0.0589], ["C", 0.1667, 0.5, 0.0731], ["C", 0.3333, 0.8333, 0.0731], ["C", 0.1667, 1.0, 0.0731], ["C", 0.3333, 0.3333, 0.0731], ["C", 0.5, 0.6667, 0.0731], ["C", 0.5, 0.1667, 0.0731], ["C", 0.6667, 0.5, 0.0731], ["C", 0.8333, 0.8333, 0.0731], ["C", 0.6667, 1.0, 0.0731], ["C", 0.8333, 0.3333, 0.0731], ["C", 0.0, 0.6667, 0.0731], ["C", 0.0, 0.1667, 0.0731], ["Si", 0.1667, 0.5, 0.1172], ["Si", 0.3333, 0.8333, 0.1172], ["Si", 0.1667, 1.0, 0.1172], ["Si", 0.3333, 0.3333, 0.1172], ["Si", 0.5, 0.6667, 0.1172], ["Si", 0.5, 0.1667, 0.1172], ["Si", 0.6667, 0.5, 0.1172], ["Si", 0.8333, 0.8333, 0.1172], ["Si", 0.6667, 1.0, 0.1172], ["Si", 0.8333, 0.3333, 0.1172], ["Si", 0.0, 0.6667, 0.1172], ["Si", 0.0, 0.1667, 0.1172], ["C", 0.1667, 0.6667, 0.1319], ["C", 0.3333, 0.0, 0.1319], ["C", 0.1667, 0.1667, 0.1319], ["C", 0.3333, 0.5, 0.1319], ["C", 0.5, 0.8333, 0.1319], ["C", 0.5, 0.3333, 0.1319], ["C", 0.6667, 0.6667, 0.1319], ["C", 0.8333, 0.0, 0.1319], ["C", 0.6667, 0.1667, 0.1319], ["C", 0.8333, 0.5, 0.1319], ["C", 0.0, 0.8333, 0.1319], ["C", 0.0, 0.3333, 0.1319], ["Si", 0.1667, 0.6667, 0.1758], ["Si", 0.3333, 0.0, 0.1758], ["Si", 0.1667, 0.1667, 0.1758], ["Si", 0.3333, 0.5, 0.1758], ["Si", 0.5, 0.8333, 0.1758], ["Si", 0.5, 0.3333, 0.1758], ["Si", 0.6667, 0.6667, 0.1758], ["Si", 0.8333, 0.0, 0.1758], ["Si", 0.6667, 0.1667, 0.1758], ["Si", 0.8333, 0.5, 0.1758], ["Si", 0.0, 0.8333, 0.1758], ["Si", 0.0, 0.3333, 0.1758], ["C", 1.0, 0.5, 0.1903], ["C", 0.1667, 0.8333, 0.1903], ["C", 0.0, 0.0, 0.1903], ["C", 0.1667, 0.3333, 0.1903], ["C", 0.3333, 0.6667, 0.1903], ["C", 0.3333, 0.1667, 0.1903], ["C", 0.5, 0.5, 0.1903], ["C", 0.6667, 0.8333, 0.1903], ["C", 0.5, 1.0, 0.1903], ["C", 0.6667, 0.3333, 0.1903], ["C", 0.8333, 0.6667, 0.1903], ["C", 0.8333, 0.1667, 0.1903], ["Si", 1.0, 0.5, 0.2344], ["Si", 0.1667, 0.8333, 0.2344], ["Si", 0.0, 0.0, 0.2344], ["Si", 0.1667, 0.3333, 0.2344], ["Si", 0.3333, 0.6667, 0.2344], ["Si", 0.3333, 0.1667, 0.2344], ["Si", 0.5, 0.5, 0.2344], ["Si", 0.6667, 0.8333, 0.2344], ["Si", 0.5, 1.0, 0.2344], ["Si", 0.6667, 0.3333, 0.2344], ["Si", 0.8333, 0.6667, 0.2344], ["Si", 0.8333, 0.1667, 0.2344], ["C", 0.1667, 0.6667, 0.249], ["C", 0.3333, 0.0, 0.249], ["C", 0.1667, 0.1667, 0.249], ["C", 0.3333, 0.5, 0.249], ["C", 0.5, 0.8333, 0.249], ["C", 0.5, 0.3333, 0.249], ["C", 0.6667, 0.6667, 0.249], ["C", 0.8333, 0.0, 0.249], ["C", 0.6667, 0.1667, 0.249], ["C", 0.8333, 0.5, 0.249], ["C", 0.0, 0.8333, 0.249], ["C", 0.0, 0.3333, 0.249], ["H", 0.1667, 0.6667, 0.2739], ["H", 0.3333, 0.0, 0.2739], ["H", 0.1667, 0.1667, 0.2739], ["H", 0.3333, 0.5, 0.2739], ["H", 0.5, 0.8333, 0.2739], ["H", 0.5, 0.3333, 0.2739], ["H", 0.6667, 0.6667, 0.2739], ["H", 0.8333, 0.0, 0.2739], ["H", 0.6667, 0.1667, 0.2739], ["H", 0.8333, 0.5, 0.2739], ["H", 0.0, 0.8333, 0.2739], ["H", 0.0, 0.3333, 0.2739], ["O", 0.3539, 0.5255, 0.7353], ["O", 0.3209, 0.6623, 0.9632], ["O", 0.798, 0.4742, 0.7315], ["Ti", 0.7986, 0.325, 0.7025], ["O", 0.1453, 0.4298, 0.7892], ["O", 0.8175, 0.675, 0.6764], ["N", 0.0452, 0.6474, 0.7946], ["O", 0.3423, 0.1761, 0.9608], ["O", 0.3765, 0.734, 0.7916], ["O", 0.9357, 0.3559, 0.8467], ["Zr", 0.3496, 0.3878, 0.9282], ["Ti", 0.1846, 0.0462, 0.7053], ["O", 0.4939, 0.2188, 0.7867], ["O", 0.3055, 0.9252, 0.7905], ["Ti", 0.815, 0.4107, 0.8258], ["O", 0.8788, 0.5795, 0.8522], ["Ti", 0.4991, 0.2768, 0.8312], ["Ti", 0.6564, 0.5035, 0.7065], ["O", 0.3198, 0.159, 0.6754], ["N", 0.5709, 0.7296, 0.8547], ["O", 0.6548, 0.1621, 0.7312], ["N", 0.6071, 0.0256, 0.7868], ["Ti", 0.9805, 0.1543, 0.9315], ["O", 0.2466, 0.7668, 0.8946], ["Zr", 0.8357, 0.8425, 0.7089], ["Ti", 0.965, 0.7352, 0.8209], ["N", 0.1297, 0.8054, 0.8453], ["O", 0.4117, 0.8688, 0.8456], ["N", 0.6957, 0.497, 0.8024], ["Ti", 0.54, 0.2108, 0.9297], ["N", 0.8396, 0.1538, 0.9587], ["O", 0.5087, 0.8381, 0.9088], ["Ti", 0.6618, 0.3877, 0.7673], ["N", 0.1745, 0.1864, 0.9123], ["O", 0.4846, 0.4984, 0.9626], ["Ti", 0.4691, 0.6838, 0.7627], ["O", 0.9604, 0.2504, 0.8953], ["N", 0.818, 0.9768, 0.9089], ["Ti", 0.5741, 0.8885, 0.8189], ["O", 0.1831, 0.3131, 0.8566], ["Ti", 0.669, 0.0145, 0.9319], ["O", 0.496, 0.8322, 0.736], ["Ti", 0.161, 0.6701, 0.6927], ["O", 0.3078, 0.5247, 0.9005], ["Zr", 0.0045, 0.6966, 0.8883], ["O", 0.021, 0.8944, 0.7905], ["Ti", 0.2602, 0.4113, 0.8172], ["O", 0.7223, 0.0122, 0.8484], ["O", 0.165, 0.8353, 0.6754], ["Zr", 0.1358, 0.829, 0.7592], ["O", 0.9854, 0.0226, 0.8491], ["N", 0.2348, 0.5748, 0.845], ["Ti", 0.183, 0.0139, 0.9341], ["O", 0.8295, 0.6808, 0.961], ["N", 0.8312, 0.1822, 0.6777], ["Ti", 0.7777, 0.189, 0.8702], ["O", 0.9588, 0.3141, 0.731], ["O", 0.3209, 0.6716, 0.6756], ["O", 0.5, 0.9985, 0.6737], ["N", 0.8117, 0.3349, 0.7824], ["N", 0.8261, 0.0209, 0.7279], ["Ti", 0.7749, 0.8598, 0.8688], ["Ti", 0.0278, 0.0618, 0.8065], ["Ti", 0.2353, 0.7211, 0.821], ["O", 0.6785, 0.6677, 0.7294], ["O", 0.9102, 0.116, 0.7895], ["O", 0.9944, 0.5046, 0.676], ["O", 0.3702, 0.0337, 0.9136], ["O", 0.1784, 0.1956, 0.725], ["O", 0.4808, 0.4305, 0.8431], ["O", 0.1636, 0.3281, 0.9603], ["Ti", 0.824, 0.8291, 0.9371], ["O", 0.3087, 0.0024, 0.7341], ["Ti", 0.2921, 0.948, 0.8735], ["O", 0.8042, 0.7637, 0.8335], ["Ti", 0.101, 0.4351, 0.8774], ["N", 0.0076, 0.0186, 0.6788], ["O", 0.4935, 0.4887, 0.6774], ["Ti", 0.404, 0.7038, 0.8769], ["N", 0.5188, 0.0069, 0.9599], ["Zr", 0.0259, 0.4801, 0.7638], ["O", 0.1673, 0.3354, 0.6776], ["N", 0.1378, 0.6621, 0.734], ["Ti", 0.9804, 0.1753, 0.7048], ["Ti", 0.352, 0.3837, 0.7132], ["O", 0.8267, 0.7423, 0.8974], ["O", 0.0232, 0.5243, 0.8997], ["Ti", 0.6056, 0.6099, 0.8209], ["Zr", 0.3393, 0.8266, 0.9378], ["O", 0.3325, 0.1301, 0.8534], ["O", 0.6751, 0.8479, 0.6757], ["N", 0.1728, 0.852, 0.9584], ["N", 0.997, 0.989, 0.9572], ["O", 0.6304, 0.7759, 0.7922], ["O", 0.6759, 0.8339, 0.9614], ["N", 0.1217, 0.935, 0.8929], ["N", 0.5074, 0.377, 0.7321], ["N", 0.6641, 0.16, 0.9055], ["Ti", 0.4545, 0.0483, 0.7673], ["Ti", 0.1629, 0.1361, 0.8712], ["O", 0.4327, 0.5226, 0.7947], ["O", 0.0272, 0.8789, 0.7273], ["O", 0.6579, 0.3267, 0.9618], ["O", 0.4917, 0.3324, 0.9105], ["Zr", 0.6247, 0.9778, 0.7053], ["Ti", 0.7845, 0.1478, 0.7664], ["N", 0.656, 0.2626, 0.846], ["O", 0.205, 0.2157, 0.8041], ["N", 0.6807, 0.3546, 0.6769]]}, "structure_after_r2scan": {"lattice_angstrom": [[9.228, 5.328, 0.0], [-9.228, 5.328, 0.0], [0.0, 0.0, 42.973]], "sites_fractional": [["Si", 0.9949, 0.4979, 0.6369], ["Si", 0.1653, 0.8368, 0.6369], ["Si", 0.0009, 0.0044, 0.6388], ["Si", 0.1662, 0.3342, 0.6394], ["Si", 0.3332, 0.6677, 0.6376], ["Si", 0.3311, 0.1667, 0.6372], ["Si", 0.4971, 0.498, 0.6385], ["Si", 0.6669, 0.8348, 0.6375], ["Si", 0.4983, 0.0005, 0.6367], ["Si", 0.6651, 0.3345, 0.6375], ["Si", 0.8305, 0.668, 0.6384], ["Si", 0.831, 0.1683, 0.6377], ["C", 0.1642, 0.6671, 0.6236], ["C", 0.332, 0.0009, 0.6228], ["C", 0.1662, 0.1691, 0.6231], ["C", 0.3324, 0.5004, 0.6242], ["C", 0.4995, 0.8333, 0.623], ["C", 0.4979, 0.3333, 0.6234], ["C", 0.6636, 0.6659, 0.6238], ["C", 0.8331, 0.0018, 0.6234], ["C", 0.6649, 0.1679, 0.6227], ["C", 0.8319, 0.5025, 0.623], ["C", 0.9978, 0.835, 0.6238], ["C", 0.9998, 0.3341, 0.6235], ["Si", 0.166, 0.6666, 0.5792], ["Si", 0.333, 0.0002, 0.579], ["Si", 0.1663, 0.1671, 0.5794], ["Si", 0.3332, 0.4997, 0.5797], ["Si", 0.5001, 0.833, 0.5792], ["Si", 0.4995, 0.3332, 0.5793], ["Si", 0.6658, 0.6662, 0.5795], ["Si", 0.8336, 0.0005, 0.5794], ["Si", 0.6665, 0.1669, 0.5791], ["Si", 0.8331, 0.5006, 0.5792], ["Si", 0.9993, 0.8336, 0.5795], ["Si", 0.0001, 0.3331, 0.5794], ["C", 0.1667, 0.5, 0.5646], ["C", 0.3333, 0.8333, 0.5646], ["C", 0.1667, 1.0, 0.5646], ["C", 0.3333, 0.3333, 0.5646], ["C", 0.5, 0.6667, 0.5646], ["C", 0.5, 0.1667, 0.5646], ["C", 0.6667, 0.5, 0.5646], ["C", 0.8333, 0.8333, 0.5646], ["C", 0.6667, 1.0, 0.5646], ["C", 0.8333, 0.3333, 0.5646], ["C", 0.0, 0.6667, 0.5646], ["C", 0.0, 0.1667, 0.5646], ["Si", 0.1667, 0.5, 0.5205], ["Si", 0.3333, 0.8333, 0.5205], ["Si", 0.1667, 1.0, 0.5205], ["Si", 0.3333, 0.3333, 0.5205], ["Si", 0.5, 0.6667, 0.5205], ["Si", 0.5, 0.1667, 0.5205], ["Si", 0.6667, 0.5, 0.5205], ["Si", 0.8333, 0.8333, 0.5205], ["Si", 0.6667, 1.0, 0.5205], ["Si", 0.8333, 0.3333, 0.5205], ["Si", 0.0, 0.6667, 0.5205], ["Si", 0.0, 0.1667, 0.5205], ["C", 0.1667, 0.6667, 0.5059], ["C", 0.3333, 0.0, 0.5059], ["C", 0.1667, 0.1667, 0.5059], ["C", 0.3333, 0.5, 0.5059], ["C", 0.5, 0.8333, 0.5059], ["C", 0.5, 0.3333, 0.5059], ["C", 0.6667, 0.6667, 0.5059], ["C", 0.8333, 0.0, 0.5059], ["C", 0.6667, 0.1667, 0.5059], ["C", 0.8333, 0.5, 0.5059], ["C", 0.0, 0.8333, 0.5059], ["C", 0.0, 0.3333, 0.5059], ["Si", 0.1667, 0.6667, 0.4619], ["Si", 0.3333, 0.0, 0.4619], ["Si", 0.1667, 0.1667, 0.4619], ["Si", 0.3333, 0.5, 0.4619], ["Si", 0.5, 0.8333, 0.4619], ["Si", 0.5, 0.3333, 0.4619], ["Si", 0.6667, 0.6667, 0.4619], ["Si", 0.8333, 0.0, 0.4619], ["Si", 0.6667, 0.1667, 0.4619], ["Si", 0.8333, 0.5, 0.4619], ["Si", 0.0, 0.8333, 0.4619], ["Si", 0.0, 0.3333, 0.4619], ["C", 1.0, 0.5, 0.4474], ["C", 0.1667, 0.8333, 0.4474], ["C", 0.0, 0.0, 0.4474], ["C", 0.1667, 0.3333, 0.4474], ["C", 0.3333, 0.6667, 0.4474], ["C", 0.3333, 0.1667, 0.4474], ["C", 0.5, 0.5, 0.4474], ["C", 0.6667, 0.8333, 0.4474], ["C", 0.5, 1.0, 0.4474], ["C", 0.6667, 0.3333, 0.4474], ["C", 0.8333, 0.6667, 0.4474], ["C", 0.8333, 0.1667, 0.4474], ["Si", 1.0, 0.5, 0.4033], ["Si", 0.1667, 0.8333, 0.4033], ["Si", 0.0, 0.0, 0.4033], ["Si", 0.1667, 0.3333, 0.4033], ["Si", 0.3333, 0.6667, 0.4033], ["Si", 0.3333, 0.1667, 0.4033], ["Si", 0.5, 0.5, 0.4033], ["Si", 0.6667, 0.8333, 0.4033], ["Si", 0.5, 1.0, 0.4033], ["Si", 0.6667, 0.3333, 0.4033], ["Si", 0.8333, 0.6667, 0.4033], ["Si", 0.8333, 0.1667, 0.4033], ["C", 0.1667, 0.6667, 0.3887], ["C", 0.3333, 0.0, 0.3887], ["C", 0.1667, 0.1667, 0.3887], ["C", 0.3333, 0.5, 0.3887], ["C", 0.5, 0.8333, 0.3887], ["C", 0.5, 0.3333, 0.3887], ["C", 0.6667, 0.6667, 0.3887], ["C", 0.8333, 0.0, 0.3887], ["C", 0.6667, 0.1667, 0.3887], ["C", 0.8333, 0.5, 0.3887], ["C", 0.0, 0.8333, 0.3887], ["C", 0.0, 0.3333, 0.3887], ["H", 0.1667, 0.6667, 0.3638], ["H", 0.3333, 0.0, 0.3638], ["H", 0.1667, 0.1667, 0.3638], ["H", 0.3333, 0.5, 0.3638], ["H", 0.5, 0.8333, 0.3638], ["H", 0.5, 0.3333, 0.3638], ["H", 0.6667, 0.6667, 0.3638], ["H", 0.8333, 0.0, 0.3638], ["H", 0.6667, 0.1667, 0.3638], ["H", 0.8333, 0.5, 0.3638], ["H", 0.0, 0.8333, 0.3638], ["H", 0.0, 0.3333, 0.3638], ["Si", 0.0011, 0.4992, 0.0072], ["Si", 0.1671, 0.8358, 0.9986], ["Si", 0.0005, 0.9963, 0.9986], ["Si", 0.1693, 0.3312, 0.9984], ["Si", 0.3338, 0.6623, 0.001], ["Si", 0.3369, 0.1671, 0.9995], ["Si", 0.5, 0.4987, 0.0002], ["Si", 0.6681, 0.8306, 0.0002], ["Si", 0.5054, 0.0007, 0.9995], ["Si", 0.6652, 0.3284, 0.9993], ["Si", 0.8338, 0.6682, 0.9994], ["Si", 0.833, 0.1617, 0.9983], ["C", 0.1672, 0.6674, 0.0146], ["C", 0.3363, 1.0, 0.0141], ["C", 0.1673, 0.1646, 0.0136], ["C", 0.3322, 0.4964, 0.0149], ["C", 0.5011, 0.8311, 0.0145], ["C", 0.5018, 0.3329, 0.0146], ["C", 0.6668, 0.6644, 0.0147], ["C", 0.835, 0.9979, 0.0145], ["C", 0.6704, 0.1664, 0.0147], ["C", 0.8328, 0.4989, 0.0134], ["C", 0.0007, 0.8318, 0.0145], ["C", 0.0012, 0.3312, 0.0133], ["Si", 0.1669, 0.6676, 0.0592], ["Si", 0.3338, 0.0004, 0.058], ["Si", 0.1669, 0.166, 0.0579], ["Si", 0.3332, 0.4989, 0.0585], ["Si", 0.5008, 0.8331, 0.0583], ["Si", 0.4998, 0.3326, 0.0583], ["Si", 0.6667, 0.6667, 0.0584], ["Si", 0.8334, 0.9993, 0.0581], ["Si", 0.6668, 0.1659, 0.0582], ["Si", 0.8325, 0.4999, 0.0589], ["Si", 0.0002, 0.8339, 0.0582], ["Si", 0.0001, 0.3322, 0.0588], ["C", 0.1667, 0.5, 0.0731], ["C", 0.3333, 0.8333, 0.0731], ["C", 0.1667, 1.0, 0.0731], ["C", 0.3333, 0.3333, 0.0731], ["C", 0.5, 0.6667, 0.0731], ["C", 0.5, 0.1667, 0.0731], ["C", 0.6667, 0.5, 0.0731], ["C", 0.8333, 0.8333, 0.0731], ["C", 0.6667, 1.0, 0.0731], ["C", 0.8333, 0.3333, 0.0731], ["C", 0.0, 0.6667, 0.0731], ["C", 0.0, 0.1667, 0.0731], ["Si", 0.1667, 0.5, 0.1172], ["Si", 0.3333, 0.8333, 0.1172], ["Si", 0.1667, 1.0, 0.1172], ["Si", 0.3333, 0.3333, 0.1172], ["Si", 0.5, 0.6667, 0.1172], ["Si", 0.5, 0.1667, 0.1172], ["Si", 0.6667, 0.5, 0.1172], ["Si", 0.8333, 0.8333, 0.1172], ["Si", 0.6667, 1.0, 0.1172], ["Si", 0.8333, 0.3333, 0.1172], ["Si", 0.0, 0.6667, 0.1172], ["Si", 0.0, 0.1667, 0.1172], ["C", 0.1667, 0.6667, 0.1319], ["C", 0.3333, 0.0, 0.1319], ["C", 0.1667, 0.1667, 0.1319], ["C", 0.3333, 0.5, 0.1319], ["C", 0.5, 0.8333, 0.1319], ["C", 0.5, 0.3333, 0.1319], ["C", 0.6667, 0.6667, 0.1319], ["C", 0.8333, 0.0, 0.1319], ["C", 0.6667, 0.1667, 0.1319], ["C", 0.8333, 0.5, 0.1319], ["C", 0.0, 0.8333, 0.1319], ["C", 0.0, 0.3333, 0.1319], ["Si", 0.1667, 0.6667, 0.1758], ["Si", 0.3333, 0.0, 0.1758], ["Si", 0.1667, 0.1667, 0.1758], ["Si", 0.3333, 0.5, 0.1758], ["Si", 0.5, 0.8333, 0.1758], ["Si", 0.5, 0.3333, 0.1758], ["Si", 0.6667, 0.6667, 0.1758], ["Si", 0.8333, 0.0, 0.1758], ["Si", 0.6667, 0.1667, 0.1758], ["Si", 0.8333, 0.5, 0.1758], ["Si", 0.0, 0.8333, 0.1758], ["Si", 0.0, 0.3333, 0.1758], ["C", 1.0, 0.5, 0.1903], ["C", 0.1667, 0.8333, 0.1903], ["C", 0.0, 0.0, 0.1903], ["C", 0.1667, 0.3333, 0.1903], ["C", 0.3333, 0.6667, 0.1903], ["C", 0.3333, 0.1667, 0.1903], ["C", 0.5, 0.5, 0.1903], ["C", 0.6667, 0.8333, 0.1903], ["C", 0.5, 1.0, 0.1903], ["C", 0.6667, 0.3333, 0.1903], ["C", 0.8333, 0.6667, 0.1903], ["C", 0.8333, 0.1667, 0.1903], ["Si", 1.0, 0.5, 0.2344], ["Si", 0.1667, 0.8333, 0.2344], ["Si", 0.0, 0.0, 0.2344], ["Si", 0.1667, 0.3333, 0.2344], ["Si", 0.3333, 0.6667, 0.2344], ["Si", 0.3333, 0.1667, 0.2344], ["Si", 0.5, 0.5, 0.2344], ["Si", 0.6667, 0.8333, 0.2344], ["Si", 0.5, 1.0, 0.2344], ["Si", 0.6667, 0.3333, 0.2344], ["Si", 0.8333, 0.6667, 0.2344], ["Si", 0.8333, 0.1667, 0.2344], ["C", 0.1667, 0.6667, 0.249], ["C", 0.3333, 0.0, 0.249], ["C", 0.1667, 0.1667, 0.249], ["C", 0.3333, 0.5, 0.249], ["C", 0.5, 0.8333, 0.249], ["C", 0.5, 0.3333, 0.249], ["C", 0.6667, 0.6667, 0.249], ["C", 0.8333, 0.0, 0.249], ["C", 0.6667, 0.1667, 0.249], ["C", 0.8333, 0.5, 0.249], ["C", 0.0, 0.8333, 0.249], ["C", 0.0, 0.3333, 0.249], ["H", 0.1667, 0.6667, 0.2739], ["H", 0.3333, 0.0, 0.2739], ["H", 0.1667, 0.1667, 0.2739], ["H", 0.3333, 0.5, 0.2739], ["H", 0.5, 0.8333, 0.2739], ["H", 0.5, 0.3333, 0.2739], ["H", 0.6667, 0.6667, 0.2739], ["H", 0.8333, 0.0, 0.2739], ["H", 0.6667, 0.1667, 0.2739], ["H", 0.8333, 0.5, 0.2739], ["H", 0.0, 0.8333, 0.2739], ["H", 0.0, 0.3333, 0.2739], ["O", 0.3529, 0.5127, 0.736], ["O", 0.3206, 0.6602, 0.9636], ["O", 0.8011, 0.4707, 0.7307], ["Ti", 0.8001, 0.3209, 0.7017], ["O", 0.1485, 0.4205, 0.7885], ["O", 0.8174, 0.6706, 0.6767], ["N", 0.0613, 0.6432, 0.794], ["O", 0.343, 0.174, 0.961], ["O", 0.3917, 0.7301, 0.7917], ["O", 0.9439, 0.3416, 0.8461], ["Zr", 0.3563, 0.38, 0.9285], ["Ti", 0.1821, 0.0377, 0.7042], ["O", 0.5099, 0.2279, 0.7882], ["O", 0.3174, 0.9275, 0.7905], ["Ti", 0.8271, 0.3977, 0.8264], ["O", 0.8789, 0.5645, 0.8522], ["Ti", 0.5034, 0.2573, 0.8332], ["Ti", 0.6527, 0.4946, 0.706], ["O", 0.3205, 0.1586, 0.6756], ["N", 0.5751, 0.7142, 0.8559], ["O", 0.6575, 0.1565, 0.7312], ["N", 0.6112, 0.0228, 0.7862], ["Ti", 0.9866, 0.1499, 0.9323], ["O", 0.2476, 0.7575, 0.895], ["Zr", 0.8355, 0.8337, 0.7093], ["Ti", 0.9627, 0.7161, 0.8193], ["N", 0.1286, 0.791, 0.8452], ["O", 0.4162, 0.8575, 0.8459], ["N", 0.7375, 0.5251, 0.7996], ["Ti", 0.5474, 0.2018, 0.9296], ["N", 0.8446, 0.1501, 0.9588], ["O", 0.5126, 0.8308, 0.9093], ["Ti", 0.6821, 0.3947, 0.7679], ["N", 0.1794, 0.1785, 0.9124], ["O", 0.4876, 0.4964, 0.9627], ["Ti", 0.4839, 0.6729, 0.7611], ["O", 0.9715, 0.2443, 0.8952], ["N", 0.8221, 0.973, 0.9094], ["Ti", 0.5751, 0.8793, 0.8161], ["O", 0.2016, 0.313, 0.8566], ["Ti", 0.6738, 0.0047, 0.9324], ["O", 0.5066, 0.8177, 0.7354], ["Ti", 0.1608, 0.6679, 0.6918], ["O", 0.311, 0.5173, 0.9009], ["Zr", 0.0039, 0.6853, 0.8877], ["O", 0.0243, 0.8826, 0.7912], ["Ti", 0.2628, 0.4027, 0.816], ["O", 0.7242, 0.9974, 0.8484], ["O", 0.1655, 0.8364, 0.6758], ["Zr", 0.1452, 0.8289, 0.7591], ["O", 0.9913, 0.0221, 0.8495], ["N", 0.241, 0.568, 0.8447], ["Ti", 0.187, 0.0084, 0.9339], ["O", 0.8315, 0.6783, 0.9617], ["N", 0.8308, 0.1764, 0.678], ["Ti", 0.7866, 0.1738, 0.8707], ["O", 0.9605, 0.3073, 0.7309], ["O", 0.3211, 0.6684, 0.6758], ["O", 0.4991, 0.9939, 0.6743], ["N", 0.8193, 0.3317, 0.7824], ["N", 0.8299, 0.0168, 0.7282], ["Ti", 0.7751, 0.8501, 0.8685], ["Ti", 0.027, 0.0494, 0.8066], ["Ti", 0.2436, 0.7151, 0.8204], ["O", 0.6739, 0.6626, 0.7307], ["O", 0.9087, 0.1054, 0.7901], ["O", 0.9927, 0.4998, 0.6762], ["O", 0.3725, 0.0262, 0.9135], ["O", 0.1776, 0.1868, 0.7249], ["O", 0.5177, 0.4252, 0.8436], ["O", 0.1654, 0.3216, 0.9602], ["Ti", 0.8293, 0.8258, 0.9373], ["O", 0.3139, 0.0016, 0.7343], ["Ti", 0.2872, 0.9333, 0.8734], ["O", 0.8143, 0.7612, 0.835], ["Ti", 0.111, 0.4303, 0.8776], ["N", 0.0072, 0.0125, 0.6791], ["O", 0.4943, 0.4848, 0.6774], ["Ti", 0.4113, 0.6971, 0.8766], ["N", 0.523, 0.0048, 0.9597], ["Zr", 0.0353, 0.4765, 0.7623], ["O", 0.167, 0.3312, 0.6776], ["N", 0.1421, 0.6604, 0.7332], ["Ti", 0.9818, 0.1686, 0.7045], ["Ti", 0.3491, 0.3733, 0.7123], ["O", 0.8299, 0.7367, 0.8984], ["O", 0.0261, 0.5146, 0.8988], ["Ti", 0.6202, 0.6035, 0.8212], ["Zr", 0.3421, 0.8225, 0.9375], ["O", 0.3346, 0.1182, 0.854], ["O", 0.676, 0.8435, 0.676], ["N", 0.1775, 0.849, 0.9589], ["N", 0.0007, 0.9864, 0.9575], ["O", 0.6405, 0.7694, 0.7926], ["O", 0.6793, 0.8325, 0.9617], ["N", 0.1234, 0.9254, 0.8935], ["N", 0.5065, 0.3683, 0.7312], ["N", 0.6721, 0.1514, 0.9057], ["Ti", 0.4619, 0.056, 0.767], ["Ti", 0.1678, 0.1318, 0.871], ["O", 0.4415, 0.5121, 0.7965], ["O", 0.0277, 0.8724, 0.728], ["O", 0.6617, 0.3217, 0.9618], ["O", 0.4964, 0.323, 0.9107], ["Zr", 0.6253, 0.9729, 0.705], ["Ti", 0.7911, 0.1413, 0.7656], ["N", 0.6656, 0.2477, 0.8456], ["O", 0.2034, 0.2028, 0.8045], ["N", 0.6797, 0.3496, 0.6772]]}, "definitions": "The barrier for holes is the channel's valence edge less the insulator's, and that for electrons is the insulator's conduction edge less the channel's. By our own rule, the glass's valence edge passes over one filled level for every 20 anions, which in oxides usually puts it 0.2 to 0.7 eV under the highest, and with nitrogen can put it further. Its conduction edge passes over up to as many empty levels that are spread over fewer than ten atoms.", "run_times": ["r²SCAN and HSE06 on the channel's crystal (8 atoms): 8 s on 16 vCPUs (Intel Xeon).", "melt, quench and vibrations of the glass with PET-MAD, 6 runs (107 atoms): 1,417 to 2,162 s each on 4 vCPUs (AMD EPYC).", "r²SCAN relaxation of the glass in the DFT code, 6 runs (107 atoms): 285 to 845 s each on 16 vCPUs (Intel Xeon).", "levels of the glass in the DFT code, once with HSE06 and twice with dielectric-dependent PBE0, 6 runs (107 atoms): 449 to 634 s each on 16 vCPUs (Intel Xeon).", "melt and quench of the insulator on the channel with PET-MAD, 10 runs (277 atoms): 744 to 2,026 s each on 16 vCPUs (AMD EPYC).", "r²SCAN relaxation of the stack in the DFT code, 10 runs (373 atoms): 238 to 702 s each on 16 vCPUs (Intel Xeon)."]}